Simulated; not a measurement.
{"material": "ZrO2 with Sc on 6.25% of the cation sites and compensating vacancies on 1.56% of the O sites, stress-free", "wanted": "its permittivity, stiffness and piezoelectric constants", "series": ["Fluorite oxides with 2 Sc on cation sites and 1 anion vacancy, in a cell of 32 formula units, stress-free: the host changes", "ZrO2 with 2 X on cation sites and 1 anion vacancy, in a cell of 32 formula units, stress-free: the element X changes", "ZrO2 with 2n Sc on cation sites and n anion vacancies, in a cell of 32 formula units, stress-free: the number n changes"], "method": "Plane-wave PAW DFT in our DFT code, at 0 K, in a neutral periodic cell of 32 formula units, Zr30Sc2O63, with a smooth cutoff centred at 570 eV (510 in HSE06). Structures were searched with the learned potential PET-MAD, and relaxed on the forces of r²SCAN+rVV10. The cations are in one fixed quasi-random arrangement. Vacancies and guest anions are on the lowest sites that a search of each stress-free phase found. The search for the tetragonal phase leans against forms in which Hf and Zr lose their eighth bond, so such a form can lie lower. The cell's edges are relaxed and its angles held, but for the monoclinic one. Values in r²SCAN, PBEsol, LDA and HSE06 are each relaxed again in that functional, on its own lattice. Gaps are between the last filled and the first empty level on four k-points that include Γ, after a search for lower electronic states. Optical permittivities and Born charges are by perturbation theory, on k-points that our DFT code refines. The ions' harmonic response, the stiffness and the Berry phases are by finite differences on the k-point (¼, ¼, ¼), and in HSE06 on those four points.", "definitions": "Permittivities are relative and at fixed strain, stiffnesses are at fixed field, and piezoelectric constants are the proper ones. All are those of one domain, with no part from moving walls, hopping defects or a change of phase. Axes 1, 2 and 3 are x, y and z, which lie along or near each cell's a, b and c. In the polar phase a is the long axis, and c points along the polarisation as counted from the fluorite structure. The tetragonal phase has a cell like the fluorite's, and its fourfold axis is that of its largest shift, which is usually a. d33f is along c, with the plane across it clamped. A mean is a third of the trace. The effective polar frequency is that at which one vibration with all the Born charges' strength would give the ions' part of the permittivity. The shifts are means along axis 3, for a field or a strain along it, and linearity is tested only there. Coordinations are Hoppe's effective ones.", "known_errors": ["Mean errors of r²SCAN+rVV10 against measurements at room temperature, with marks that were set beforehand: monoclinic and polar fluorites' static permittivity, 17% on 4 values (mark 25%); bulk yttria-stabilised zirconia's static permittivity, 21% on 4 values (mark 20%) and 44% on 1 change with doping, which misses; doped tetragonal and cubic films' static permittivity, 41% on 6 values (mark 25%), which misses; yttria-stabilised zirconia's optical permittivity, 9% on 1 value (mark 10%).", "For HfO2 and its alloys alone, the sizes were off by these amounts: static permittivity −31 to +145% (8 values).", "For ZrO2 and its alloys alone, the sizes were off by these amounts: static permittivity −11 to +27% (6 values); optical permittivity +9% (1 value).", "Laboratories differ by up to about half on these permittivities. Stiffnesses, piezoelectric constants, strained films and uncompensated vacancies weren't checked against measurements.", "Against denser k-meshes, in one or two doped cells, the semilocal permittivities, stiffnesses and e33 moved by 0.2% at most, and the shears' e by under 2%, but the one k-point splits tetragonal HfO2's two equal principal values by up to 6%.", "In 16 polar cells VASP, along our DFT code's patterns of shifts, differed on average by 2.9% in the ions' part of ε33, 3.7% in e33 and 0.6% in C33.", "In 3 doped hafnias, the standard deviation between two or three quasi-random arrangements was 0 to 2% in the monoclinic phase's mean static permittivity, 1 to 5% in the polar one's, 18 to 39% in the tetragonal one's and 7 to 43% in e33.", "In 5 doped zirconias, the standard deviation between two or three quasi-random arrangements was 0 to 1% in the monoclinic phase's mean static permittivity, 1 to 10% in the polar one's, 2 to 7% in the tetragonal one's and 3 to 32% in e33."], "phases": {"polar orthorhombic (Pca2₁)": {"mean_static_permittivity": {"r²SCAN+rVV10": 24.9, "r²SCAN": 25.6, "PBEsol": 26.2, "LDA": 24.5, "HSE06": 24.6}, "static_permittivity_11_22_33": {"r²SCAN+rVV10": [21.1, 26.1, 27.4], "r²SCAN": [21.6, 27.1, 28.2], "PBEsol": [22.3, 28.0, 28.2], "LDA": [21.0, 26.0, 26.6], "HSE06": [20.7, 25.9, 27.1]}, "mean_optical_permittivity": {"r²SCAN+rVV10": 5.0, "r²SCAN": 4.98, "PBEsol": 5.45, "LDA": 5.44, "HSE06": 4.63}, "e33_C_per_m2": {"r²SCAN+rVV10": -1.43, "r²SCAN": -1.25, "PBEsol": -1.35, "LDA": -1.57, "HSE06": -1.18}, "e31_C_per_m2": {"r²SCAN+rVV10": -1.36, "r²SCAN": -1.63, "PBEsol": -1.28, "LDA": -0.88, "HSE06": -1.7}, "e32_C_per_m2": {"r²SCAN+rVV10": -1.73, "r²SCAN": -1.72, "PBEsol": -1.63, "LDA": -1.57, "HSE06": -1.62}, "e15_C_per_m2": {"r²SCAN+rVV10": -0.2, "r²SCAN": -0.25, "PBEsol": -0.21, "LDA": -0.13, "HSE06": -0.27}, "e24_C_per_m2": {"r²SCAN+rVV10": 0.72, "r²SCAN": 0.71, "PBEsol": 0.76, "LDA": 0.78, "HSE06": 0.63}, "d33_pm_per_V": {"r²SCAN+rVV10": -2.2, "r²SCAN": -1.5, "PBEsol": -2.1, "LDA": -3.1, "HSE06": -1.3}, "d31_pm_per_V": {"r²SCAN+rVV10": -1.8, "r²SCAN": -3.2, "PBEsol": -1.7, "LDA": 0.0, "HSE06": -3.7}, "d32_pm_per_V": {"r²SCAN+rVV10": -3.1, "r²SCAN": -2.9, "PBEsol": -3.1, "LDA": -3.0, "HSE06": -2.5}, "d15_pm_per_V": {"r²SCAN+rVV10": -2.5, "r²SCAN": -3.3, "PBEsol": -2.7, "LDA": -1.5, "HSE06": -3.6}, "d24_pm_per_V": {"r²SCAN+rVV10": 8.9, "r²SCAN": 9.0, "PBEsol": 10.0, "LDA": 9.8, "HSE06": 7.6}, "d33f_pm_per_V": {"r²SCAN+rVV10": -3.77, "r²SCAN": -3.29, "PBEsol": -3.69, "LDA": -4.13, "HSE06": -2.99}, "C11_C22_C33_GPa": {"r²SCAN+rVV10": [363, 380, 379], "r²SCAN": [343, 378, 381], "PBEsol": [352, 367, 366], "LDA": [386, 386, 379], "HSE06": [341, 394, 396]}, "C23_C13_C12_GPa": {"r²SCAN+rVV10": [127, 111, 145], "r²SCAN": [126, 103, 134], "PBEsol": [126, 112, 143], "LDA": [134, 129, 163], "HSE06": [130, 100, 133]}, "C44_C55_C66_GPa": {"r²SCAN+rVV10": [81, 81, 115], "r²SCAN": [79, 76, 110], "PBEsol": [75, 77, 109], "LDA": [79, 85, 118], "HSE06": [83, 75, 111]}, "Hill_bulk_and_shear_moduli_GPa": {"r²SCAN+rVV10": [210, 103], "r²SCAN": [203, 100], "PBEsol": [205, 97], "LDA": [222, 103], "HSE06": [205, 102]}, "gap_eV": {"r²SCAN+rVV10": 3.79, "r²SCAN": 3.86, "PBEsol": 3.41, "LDA": 3.37, "HSE06": 5.01}, "lattice_constants_A": {"r²SCAN+rVV10": [5.26, 5.06, 5.094], "r²SCAN": [5.276, 5.071, 5.108], "PBEsol": [5.246, 5.05, 5.081], "LDA": [5.201, 5.015, 5.041], "HSE06": [5.258, 5.057, 5.093]}, "what_explains_them_in_r²SCAN+rVV10": {"volume_per_cation_site_A3": 33.89, "density_g_per_cm3": 5.871, "by_element": {"Sc": {"coordination": 6.2, "bond_A": 2.139, "bader_charge_e": 2.12, "mean_born_charge_e": 3.95, "shift_against_O_pm_per_MV_per_cm": 1.12, "shift_against_O_pm_per_percent_of_strain": -1.39}, "Zr": {"coordination": 6.7, "bond_A": 2.143, "bader_charge_e": 2.69, "mean_born_charge_e": 5.35, "shift_against_O_pm_per_MV_per_cm": 0.93, "shift_against_O_pm_per_percent_of_strain": -1.07}, "O": {"coordination": 3.4, "bond_A": 2.142, "bader_charge_e": -1.35, "mean_born_charge_e": -2.67}}, "largest_shear_stress_that_the_held_shape_leaves_GPa": 0.7, "anions'_mean_polar_shift_A": 0.271, "vacancies'_and_guest_anions'_sites": [{"what": "anion vacancy", "bonded_sites": ["Sc", "Zr", "Zr"], "nearest_dopant_A": 2.0}], "effective_polar_frequency_per_cm": 304, "ions'_part_of_the_permittivity_33": {"linear": 22.5, "between fields of ±1 MV/cm": 22.5}, "with_the_ions_clamped": {"e33_C_per_m2": 0.62, "C33_GPa": 420}, "ions'_part_of_e33_C_per_m2": {"linear": -2.05, "between strains of ±0.5%": -2.05}}}, "tetragonal (P4₂/nmc)": {"mean_static_permittivity": {"r²SCAN+rVV10": 44.1, "r²SCAN": 51.1, "PBEsol": 47.5, "LDA": 37.8, "HSE06": 47.6}, "static_permittivity's_principal_values": {"r²SCAN+rVV10": [19.5, 55.3, 57.5], "r²SCAN": [19.3, 65.0, 69.0], "PBEsol": [21.0, 59.4, 62.1], "LDA": [21.6, 45.4, 46.6], "HSE06": [19.5, 60.2, 63.2]}, "mean_optical_permittivity": {"r²SCAN+rVV10": 5.07, "r²SCAN": 5.04, "PBEsol": 5.54, "LDA": 5.55, "HSE06": 4.7}, "Hill_bulk_and_shear_moduli_GPa": {"r²SCAN+rVV10": [191, 75]}, "gap_eV": {"r²SCAN+rVV10": 4.46, "r²SCAN": 4.48, "PBEsol": 3.93, "LDA": 3.87, "HSE06": 5.62}, "lattice_constants_A": {"r²SCAN+rVV10": [5.175, 5.079, 5.079], "r²SCAN": [5.2, 5.09, 5.091], "PBEsol": [5.154, 5.066, 5.067], "LDA": [5.09, 5.028, 5.028], "HSE06": [5.175, 5.073, 5.073]}, "share_of_Hf_and_Zr_with_eight_bonds_of_those_that_vacancies_allow": {"r²SCAN+rVV10": 1.0, "r²SCAN": 1.0, "PBEsol": 1.0, "LDA": 1.0, "HSE06": 1.0}, "what_explains_them_in_r²SCAN+rVV10": {"volume_per_cation_site_A3": 33.38, "density_g_per_cm3": 5.961, "by_element": {"Sc": {"coordination": 6.1, "bond_A": 2.141, "bader_charge_e": 2.12, "mean_born_charge_e": 3.98, "shift_against_O_pm_per_MV_per_cm": 1.93}, "Zr": {"coordination": 6.8, "bond_A": 2.158, "bader_charge_e": 2.7, "mean_born_charge_e": 5.42, "shift_against_O_pm_per_MV_per_cm": 1.98}, "O": {"coordination": 3.4, "bond_A": 2.157, "bader_charge_e": -1.35, "mean_born_charge_e": -2.71}}, "largest_shear_stress_that_the_held_shape_leaves_GPa": 0.2, "anions'_mean_tetragonal_shift_along_a_b_c_A": [0.24, 0.0, 0.0], "vacancies'_and_guest_anions'_sites": [{"what": "anion vacancy", "bonded_sites": ["Sc", "Zr", "Zr", "Zr"], "nearest_dopant_A": 2.1}], "effective_polar_frequency_per_cm": 220, "ions'_part_of_the_permittivity_33": {"linear": 50.4, "between fields of ±1 MV/cm": 50.3}}}, "monoclinic (P2₁/c)": {"mean_static_permittivity": {"r²SCAN+rVV10": 19.3, "r²SCAN": 19.7, "PBEsol": 20.2, "LDA": 19.1, "HSE06": 18.9}, "static_permittivity's_principal_values": {"r²SCAN+rVV10": [16.2, 20.2, 21.5], "r²SCAN": [16.7, 20.6, 21.9], "PBEsol": [17.0, 21.0, 22.6], "LDA": [16.0, 19.8, 21.4], "HSE06": [16.3, 19.6, 20.9]}, "mean_optical_permittivity": {"r²SCAN+rVV10": 4.83, "r²SCAN": 4.8, "PBEsol": 5.24, "LDA": 5.24, "HSE06": 4.46}, "Hill_bulk_and_shear_moduli_GPa": {"r²SCAN+rVV10": [182, 90]}, "gap_eV": {"r²SCAN+rVV10": 3.83, "r²SCAN": 3.88, "PBEsol": 3.43, "LDA": 3.39, "HSE06": 5.02}, "lattice_constants_A": {"r²SCAN+rVV10": [5.302, 5.14, 5.213], "r²SCAN": [5.33, 5.159, 5.212], "PBEsol": [5.296, 5.134, 5.198], "LDA": [5.245, 5.093, 5.166], "HSE06": [5.318, 5.154, 5.189]}, "what_explains_them_in_r²SCAN+rVV10": {"angles_deg": [90.0, 90.0, 99.3], "volume_per_cation_site_A3": 35.04, "density_g_per_cm3": 5.678, "by_element": {"Sc": {"coordination": 6.2, "bond_A": 2.129, "bader_charge_e": 2.11, "mean_born_charge_e": 3.9, "shift_against_O_pm_per_MV_per_cm": 0.56}, "Zr": {"coordination": 6.6, "bond_A": 2.139, "bader_charge_e": 2.68, "mean_born_charge_e": 5.27, "shift_against_O_pm_per_MV_per_cm": 0.56}, "O": {"coordination": 3.4, "bond_A": 2.139, "bader_charge_e": -1.34, "mean_born_charge_e": -2.63}}, "largest_shear_stress_that_the_held_shape_leaves_GPa": 0.5, "vacancies'_and_guest_anions'_sites": [{"what": "anion vacancy", "bonded_sites": ["Sc", "Zr", "Zr"], "nearest_dopant_A": 2.0}], "effective_polar_frequency_per_cm": 350, "ions'_part_of_the_permittivity_33": {"linear": 15.2, "between fields of ±1 MV/cm": 15.3}}}}, "changes": {"from": "ZrO2, stress-free", "the polar phase's mean static permittivity": {"r²SCAN+rVV10": -0.1, "r²SCAN": -0.2, "PBEsol": -0.2, "LDA": 0.0, "HSE06": -0.2, "methods_agree_on_the_sign": "too close to tell"}, "the polar phase's e33, in C/m²": {"r²SCAN+rVV10": 0.23, "r²SCAN": 0.23, "PBEsol": 0.21, "LDA": 0.21, "HSE06": 0.23, "methods_agree_on_the_sign": "yes"}, "the polar phase's d33 with its plane clamped, in pm/V": {"r²SCAN+rVV10": 0.66, "r²SCAN": 0.61, "PBEsol": 0.6, "LDA": 0.63, "HSE06": 0.57, "methods_agree_on_the_sign": "yes"}, "the tetragonal phase's mean static permittivity": {"r²SCAN+rVV10": -4.6, "r²SCAN": -5.7, "PBEsol": -4.0, "LDA": -2.4, "HSE06": -4.7, "methods_agree_on_the_sign": "yes"}, "the monoclinic phase's mean static permittivity": {"r²SCAN+rVV10": -0.5, "r²SCAN": -0.4, "PBEsol": -0.4, "LDA": -0.4, "HSE06": -0.3, "methods_agree_on_the_sign": "yes"}}, "r²SCAN+rVV10_structure_of_the_polar_phase": {"cell_A": [[10.521, 0.0, 0.0], [0.0, 10.12, 0.0], [0.0, 0.0, 10.187]], "fractional_positions": {"Sc": "0.9844 0.9947 0.9973; 0.7762 0.4709 0.7390", "Zr": "0.9838 0.9908 0.5031; 0.0132 0.7576 0.7547; 0.0161 0.7600 0.2502; 0.9815 0.4922 0.9978; 0.9847 0.4922 0.4987; 0.0165 0.2557 0.7520; 0.0160 0.2573 0.2470; 0.7663 0.9887 0.7505; 0.7686 0.9950 0.2526; 0.7434 0.7676 0.0166; 0.7356 0.7569 0.5006; 0.7656 0.4918 0.2518; 0.7368 0.2579 0.0011; 0.7350 0.2566 0.4983; 0.4854 0.9921 0.9960; 0.4843 0.9954 0.4968; 0.4981 0.7643 0.7399; 0.5139 0.7589 0.2493; 0.4878 0.4913 0.0021; 0.4870 0.4896 0.5027; 0.5178 0.2600 0.7516; 0.5149 0.2591 0.2493; 0.2596 0.9941 0.7501; 0.2646 0.9916 0.2476; 0.2323 0.7597 0.0009; 0.2313 0.7583 0.4992; 0.2666 0.4899 0.7513; 0.2658 0.4918 0.2503; 0.2330 0.2592 0.0026; 0.2339 0.2587 0.4993", "O": "0.8618 0.8540 0.8770; 0.8821 0.8525 0.6268; 0.8666 0.8567 0.3771; 0.8835 0.8577 0.1295; 0.9126 0.5969 0.8251; 0.8179 0.5884 0.5677; 0.9336 0.5913 0.3202; 0.8160 0.5923 0.0732; 0.8716 0.3479 0.8740; 0.8863 0.3515 0.6224; 0.8652 0.3563 0.3735; 0.8844 0.3597 0.1241; 0.9337 0.0863 0.8129; 0.8138 0.0866 0.5696; 0.9336 0.0925 0.3248; 0.8182 0.0937 0.0748; 0.6170 0.8614 0.8728; 0.6299 0.8932 0.6248; 0.6148 0.8926 0.3746; 0.6346 0.8996 0.1254; 0.5748 0.6532 0.5854; 0.6826 0.6605 0.3212; 0.5734 0.6591 0.0690; 0.6212 0.3983 0.8735; 0.6350 0.3880 0.6231; 0.6157 0.3945 0.3744; 0.6348 0.3928 0.1255; 0.6801 0.1520 0.8256; 0.5658 0.1593 0.5703; 0.6815 0.1601 0.3205; 0.5652 0.1604 0.0683; 0.3601 0.8577 0.8711; 0.3785 0.8603 0.6195; 0.3642 0.8560 0.3716; 0.3871 0.8569 0.1206; 0.4430 0.5930 0.8235; 0.3229 0.5967 0.5773; 0.4341 0.5925 0.3250; 0.3201 0.5928 0.0727; 0.3690 0.3567 0.8753; 0.3853 0.3570 0.6255; 0.3665 0.3577 0.3758; 0.3836 0.3566 0.1256; 0.4362 0.0856 0.8154; 0.3150 0.0915 0.5686; 0.4336 0.0910 0.3187; 0.3196 0.0894 0.0667; 0.1140 0.8927 0.8749; 0.1313 0.8930 0.6252; 0.1151 0.8948 0.3756; 0.1367 0.8907 0.1269; 0.1802 0.6557 0.8219; 0.0675 0.6580 0.5733; 0.1824 0.6582 0.3227; 0.0656 0.6593 0.0697; 0.1170 0.3963 0.8745; 0.1362 0.3949 0.6248; 0.1156 0.3931 0.3736; 0.1344 0.3968 0.1245; 0.1857 0.1627 0.8206; 0.0673 0.1590 0.5702; 0.1849 0.1604 0.3181; 0.0695 0.1610 0.0702"}}, "run_times": ["one phase's search with PET-MAD, and its r²SCAN+rVV10 relaxations in our DFT code, 6 runs (95 atoms): 505 to 1,779 s each on 4 vCPUs (AMD EPYC).", "r²SCAN+rVV10 relaxations and responses to fields and strains, for 3 phases, in our DFT code (95 atoms): 2,931 s on 8 vCPUs (AMD EPYC).", "the phases relaxed again in r²SCAN, in our DFT code, with steps from PET-MAD (95 atoms): 147 s on 4 vCPUs (AMD EPYC).", "r²SCAN relaxations and responses to fields and strains, for 3 phases, in our DFT code (95 atoms): 1,695 s on 8 vCPUs (AMD EPYC).", "the phases relaxed again in PBEsol, in our DFT code, with steps from PET-MAD (95 atoms): 122 s on 4 vCPUs (AMD EPYC).", "PBEsol relaxations and responses to fields and strains, for 3 phases, in our DFT code (95 atoms): 1,118 s on 8 vCPUs (AMD EPYC).", "the phases relaxed again in LDA, in our DFT code, with steps from PET-MAD (95 atoms): 209 s on 4 vCPUs (AMD EPYC).", "LDA relaxations and responses to fields and strains, for 3 phases, in our DFT code (95 atoms): 1,527 s on 8 vCPUs (AMD EPYC).", "HSE06 relaxations and responses to fields and strains, for 3 phases, in our DFT code (95 atoms): 297 s on one H200."]}